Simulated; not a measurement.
{"formula": "Cs3RbH4", "space_group": "I4/mmm", "property": "Bader charges", "method": {"name": "r²SCAN+rVV10, with Bader's analysis of the density", "program": "our DFT code", "known_error": "In our tests on over 100 crystals, our DFT code's and VASP's mean charges of an element differed by 0.01 e in the median, and by about 0.3 e at most, in perchlorates, where our DFT code's match a calculation with all the electrons."}, "notes": ["A Bader charge is not an oxidation state: in a salt it's usually smaller, and in an alloy it also counts how the atoms share the space.", "Our own script averages the atoms' charges, and gives any maximum of the density on a bond between two like atoms of a non-metal or metalloid to those atoms.", "The remaining notes are on the crystal's structure and ground state.", "The gap in r²SCAN+rVV10 is typically 20 to 30% too narrow, by our tests."], "values": {"mean_charges_e": {"Cs": 0.76, "Rb": 0.79, "H": -0.76}, "mean_basin_volumes_Å3": {"Cs": 42.1, "Rb": 32.8, "H": 20.2}}, "structure": {"cell": {"a": 6.217, "c": 12.435}, "sites": [["Cs", "2a", 0, 0, 0], ["Cs", "4d", 0, 0.5, 0.25], ["Rb", "2b", 0, 0, 0.5], ["H", "4c", 0, 0.5, 0], ["H", "4e", 0, 0, 0.2613]], "relaxed_in": "r²SCAN+rVV10", "starting_structure": "a calculated one from the Alexandria database"}, "ground_state": {"method": "r²SCAN+rVV10", "program": "our DFT code", "energy_above_hull_meV_per_atom": 11, "magnetic_order": "none"}, "run_times": {"this_property": ["Our DFT code, r²SCAN+rVV10 single point with Bader charges (8 atoms, 144 k-points): 23 s on 4 vCPUs (Intel Xeon)."]}}